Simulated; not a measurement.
{"formula": "Cs2NaRuF6", "space_group": "Fm-3m", "property": "refractive index and optical absorption", "method": {"name": "r²SCAN by independent particles, moved to HSE06's gap, without excitons, local fields, phonons or spin–orbit coupling", "program": "dft", "known_error": "We have no test on magnets, and in our tests on 54 other crystals with direct gaps over 1.2 eV, it missed the refractive index measured below the gap by 3% on average."}, "notes": ["The onsets share the error of HSE06's gap. In our one test on a magnet of a 4d or 5d metal HSE06's gap was about 2 eV wider than the measured one, and in 44 magnetic insulators of 3d metals it missed by 0.7 eV on average.", "The remaining notes are on the crystal's structure and ground state.", "r²SCAN can choose the wrong magnetic order, or give one to a crystal that really has none."], "caution": "Some of these results are doubtful; see the notes after them.", "values": {"refractive_index_at_long_wavelengths": 1.58, "electronic_permittivity": 2.48, "refractive_index_at_589_nm": 1.59, "abbe_number": null, "onset_of_direct_absorption_at_1_per_μm_eV": 4.11, "onset_above_band_gap_eV": 1.39, "onset_of_direct_absorption_at_10_per_μm_eV": 7.08, "direct_absorption_at_589_nm_per_μm": 0, "efficiency_of_an_ideal_solar_cell_0.5_μm_thick_by_direct_absorption_percent": 0.1}, "structure": {"cell": {"a": 8.752}, "sites": [["Cs", "8c", 0.25, 0.25, 0.25], ["Na", "4a", 0, 0, 0], ["Ru", "4b", 0.5, 0.5, 0.5], ["F", "24e", 0.2693, 0, 0]], "relaxed_in": "r²SCAN", "starting_structure": "a calculated one from the Materials Project"}, "ground_state": {"method": "r²SCAN", "program": "dft", "energy_above_hull_meV_per_atom": 0, "magnetic_order": "antiferromagnetic", "kind_of_order_is_decided_in_this_method": false}, "notes_on_the_results": {"notes": ["Every transition is moved up by 1.86 eV, which makes the least direct gap 2.72 eV, as in HSE06. That is also its band gap.", "The transition across r²SCAN's least direct gap is forbidden or nearly so: its Kane energy 2|p|²/m is under 0.01 eV. No transition at that point up to 3.0 eV higher has a mean Kane energy of 1 eV.", "Direct absorption that is under 1 per μm, but can still matter in a thick piece, begins at the least direct gap of 2.72 eV.", "Some polarisation reaches 1 per μm at 4.10 eV, but from 4.18 to 6.64 eV none does, and only at 8.17 eV do they all. In between, the strongest absorption falls back to 0.00 per μm, at 6.14 eV.", "Up to 10 eV, the mean ε₂, smoothed by 0.1 eV, has peaks of 1.3 at 7.3 eV and 1.2 at 8.7 eV.", "The mean index rises by 0.0086 from 656 to 486 nm, for an Abbe number of 68.5, which doesn't count, since the crystal absorbs at or near those wavelengths.", "Sunlight (AM1.5G) offers 3.8 mA/cm² above the band gap of 2.72 eV, of which a film 500 nm thick on a mirror, with no reflection at its front, absorbs 0.0. With only the radiative loss of a perfect absorber with that gap, a film's efficiency would be 0.1%. That is as uncertain as the absorption near the edge.", "The shift exceeds the gap that it corrects, so the strength of the absorption near the edge is uncertain. Where that absorption is strong, the index is uncertain too, even at long wavelengths. In a magnet one shift for all transitions is crude, and those within an ion's own shell, which colour many such crystals, are missing. Its magnetic order, with its orbitals, has less symmetry than the given structure, and so adds to any difference between polarisations. Domains, or warmth, would average that part out.", "A weaker band lies below the main absorption, and the onset at 1 per μm may be either's.", "The remaining notes are on the crystal's structure and ground state.", "The magnetic order is undecided, since the lowest states are too close to rank with confidence.", "The gap depends on the order: in r²SCAN and on the same k-points, another state, with a net moment of 1.0 μB per formula unit, has a gap that is 0.07 eV narrower.", "A distortion to a lower symmetry strains the crystal by up to 0.9% and shifts atoms by up to 0.03 Å, which is averaged out in the structure that is given.", "Without a U, the gap in r²SCAN of a compound with moments on an open d shell can be several times too narrow.", "The ground state leaves out spin–orbit coupling, which is strong on Ru, and can change or remove the moments, and with them the order and any gap."]}, "run_times": {"this_property": ["HSE06 single point with band energies (20 atoms, 32 k-points, bands at 1 k-point, spin-polarised): 32 s on 16 vCPUs (AMD EPYC).", "r²SCAN single point with independent-particle optics (20 atoms, 108 k-points, 163 bands, k·p interpolation between the k-points, spin-polarised): 44 s on 16 vCPUs (AMD EPYC).", "r²SCAN single point with independent-particle optics (20 atoms, 108 k-points, 1 k-point for the optics, 37 empty bands, spin-polarised): 19 s on 16 vCPUs (AMD EPYC).", "Together these used 25 vCPU-minutes."]}}